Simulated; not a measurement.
{"formula": "Mg14NiCoO16", "space_group": "P4/mmm", "property": "Bader charges", "method": {"name": "r²SCAN+U (U = 2.4 eV on Ni and 2.3 eV on Co), with Bader's analysis of the density", "program": "our DFT code", "known_error": "In our tests on over 100 crystals, our DFT code's and VASP's mean charges of an element differed by 0.01 e in the median, and by about 0.3 e at most, in perchlorates, where our DFT code's match a calculation with all the electrons."}, "notes": ["Sites are numbered by element in the order of the structure's list, and are given only where an element's atoms differ by 0.05 e or more.", "A Bader charge is not an oxidation state: in a salt it's usually smaller, and in an alloy it also counts how the atoms share the space.", "Our own script averages the atoms' charges, and gives any maximum of the density on a bond between two like atoms of a non-metal or metalloid to those atoms.", "The remaining notes are on the crystal's structure and ground state.", "In our tests on oxides, the gap in r²SCAN with a U missed measured ones by 0.5 eV on average, and was about as often too wide as too narrow.", "r²SCAN+U can choose the wrong magnetic order, or give one to a crystal that really has none."], "values": {"mean_charges_e": {"Mg": 1.74, "Ni": 1.25, "Co": 1.32, "O": -1.69}, "charges_of_unlike_sites_e": {"O1": -1.59, "O2": -1.61, "O3": -1.74, "O4": -1.74, "O5": -1.66, "O6": -1.68}, "mean_basin_volumes_Å3": {"Mg": 4.4, "Ni": 8.7, "Co": 8.8, "O": 13.6}}, "structure": {"cell": {"a": 8.412, "c": 4.207}, "sites": [["Mg", "2e", 0, 0.5, 0.5], ["Mg", "4k", 0.2495, 0.2495, 0.5], ["Mg", "4l", 0.2489, 0, 0], ["Mg", "4n", 0.2499, 0.5, 0], ["Ni", "1b", 0, 0, 0.5], ["Co", "1d", 0.5, 0.5, 0.5], ["O", "1a", 0, 0, 0], ["O", "1c", 0.5, 0.5, 0], ["O", "2f", 0, 0.5, 0], ["O", "4j", 0.25, 0.25, 0], ["O", "4m", 0.2506, 0, 0.5], ["O", "4o", 0.2468, 0.5, 0.5]], "relaxed_in": "r²SCAN+U (U = 2.4 eV on Ni and 2.3 eV on Co)", "starting_structure": "a calculated one from the Materials Project"}, "ground_state": {"method": "r²SCAN+U", "program": "our DFT code", "energy_above_hull_meV_per_atom": 1, "magnetic_order": "antiferromagnetic"}, "run_times": {"this_property": ["Our DFT code, r²SCAN+U single point with Bader charges (64 atoms, 96 k-points, spin-polarised): 1.8 min on 16 vCPUs (AMD EPYC)."]}}